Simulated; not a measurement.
{"formula": "MgV6O5F19", "space_group": "P1", "property": "orbital make-up of the electronic states", "method": {"name": "r²SCAN+U+rVV10 (U = 1 eV on V), with Löwdin's projections of the states", "program": "our DFT code", "known_error": "In our tests on eleven compounds of Cr to Ni, VASP's U, which acts on other orbitals than our DFT code's, gave the d states 1 to 9 points more of the valence edge, in one made the lowest empty state another band's, and moved the d states' centre up by up to 0.4 eV and the anion's p down by up to 0.6 in the five where those were compared, while another choice of orbitals often changes a share by 10 to 60% of itself."}, "notes": ["Our DFT code projects the states on free atoms' orbitals, made orthogonal by Löwdin's method, and our own script averages over energy, so counts and shares are approximate.", "A shell's centre is the mean energy of the middle 80% of its filled states, over all its element's atoms, and its marks are the means around their 10% and 90% points. Its count includes its share of the bonds, so a formally empty shell has one too.", "What a shell has below the lowest energy that is counted, as in the 2s bands of N, O and F, is left out, so its count can be short.", "Energies are from the valence-band top, and states are counted down to −12 eV. A shell may have gaps between its marks, so its centre is a mean and needn't be a level. Weight in a distant band can pull a mark far out, and the centre too.", "The U lowers the filled states of the shell that it acts on and raises the empty ones, so these figures depend on its size.", "The shares of the highest filled and the lowest empty state are means over any states that are degenerate with them. Those within 0.3 eV can differ, since a flatter band nearby can outweigh that state.", "The rest of the states lies in shells that aren't named, such as most elements' outer s, or in no orbital, as between the atoms. Most metals' empty p shells aren't projected on, so their neighbours' counts and shares take in part of that weight.", "The remaining notes are on the crystal's structure and ground state.", "In our tests on five chlorides and bromides, the gap in r²SCAN with a U was up to 1.5 eV too narrow. We have tested no fluoride, whose gap may be several eV too narrow.", "r²SCAN+U+rVV10 can choose the wrong magnetic order, or give one to a crystal that really has none.", "A U can give moments to a compound with one d electron that really has none, as it does the metal SrVO₃, and VO₂, whose ions really pair."], "caution": "The crystal's structure or ground state is in some doubt; see the notes after the results.", "structure": {"cell": {"a": 5.129, "b": 5.267, "c": 14.445, "alpha": 79.51, "beta": 89.72, "gamma": 89.41}, "sites": [["Mg", "1a", -0.0042, -0.0017, 0.0034], ["V", "1a", 0.2896, 0.8223, 0.8006], ["V", "1a", 0.288, 0.5543, 0.4861], ["V", "1a", 0.3056, 0.1326, 0.1744], ["V", "1a", 0.7438, 0.6149, 0.1702], ["V", "1a", 0.7729, 0.028, 0.4809], ["V", "1a", 0.7748, 0.3155, 0.7919], ["O", "1a", 0.4492, 0.4177, 0.1798], ["O", "1a", 0.4553, 0.7909, 0.5085], ["O", "1a", 0.5337, 0.6365, 0.8288], ["O", "1a", 0.5437, 0.9182, 0.1904], ["O", "1a", 0.953, 0.0685, 0.7804], ["F", "1a", 0.0551, 0.5743, 0.7779], ["F", "1a", 0.0616, 0.2266, 0.4538], ["F", "1a", 0.0562, 0.8457, 0.1383], ["F", "1a", 0.149, 0.4288, 0.5941], ["F", "1a", 0.1409, 0.0656, 0.2802], ["F", "1a", 0.1586, 0.789, 0.9253], ["F", "1a", 0.2993, 0.1806, 0.043], ["F", "1a", 0.3519, 0.5674, 0.3668], ["F", "1a", 0.3454, 0.9319, 0.6826], ["F", "1a", 0.4457, 0.1265, 0.8269], ["F", "1a", 0.5641, 0.3077, 0.5102], ["F", "1a", 0.6391, 0.4481, 0.6811], ["F", "1a", 0.6493, 0.0805, 0.367], ["F", "1a", 0.7024, 0.7553, 0.0427], ["F", "1a", 0.8299, 0.2769, 0.9272], ["F", "1a", 0.8443, 0.9261, 0.5983], ["F", "1a", 0.8595, 0.5601, 0.2822], ["F", "1a", 0.9387, 0.3418, 0.1346], ["F", "1a", 0.9714, 0.734, 0.452]], "relaxed_in": "r²SCAN+U+rVV10 (U = 1 eV on V)", "starting_structure": "a calculated one from the Materials Project"}, "values": {"filled_shells": {"V 3d": {"electrons_per_atom": 2.8, "centre_eV": -5.34, "lower_mark_eV": -7.2, "upper_mark_eV": -1.6}, "O 2p": {"electrons_per_atom": 4.6, "centre_eV": -4.33, "lower_mark_eV": -6.5, "upper_mark_eV": -2.8}, "F 2p": {"electrons_per_atom": 5.5, "centre_eV": -5.09, "lower_mark_eV": -6.9, "upper_mark_eV": -3.5}}, "shares_within_0.3_eV_of_the_valence_band_top_percent": {"V 3d": 75, "F 2p": 21, "O 2p": 2, "the rest": 2}, "shares_within_0.3_eV_of_the_conduction_band_bottom_percent": {"V 3d": 79, "F 2p": 19, "O 2p": 1, "the rest": 2}, "shares_of_the_highest_filled_state_percent": {"V 3d": 75, "F 2p": 21, "O 2p": 3, "the rest": 2}, "shares_of_the_lowest_empty_state_percent": {"V 3d": 81, "F 2p": 15, "O 2p": 1, "the rest": 2}}, "ground_state": {"method": "r²SCAN+U+rVV10", "program": "our DFT code", "energy_above_hull_meV_per_atom": 60, "magnetic_order": "antiferromagnetic"}, "notes_on_the_results": {"notes": ["The remaining notes are on the crystal's structure and ground state.", "Another structure of this formula, one from the Materials Project in space group P1 too but with its atoms arranged differently, lies 21 meV per atom below the crystal.", "The electrons with a U may settle in several states, and this is the lowest that a search found in this cell."]}, "run_times": {"this_property": ["Our DFT code, r²SCAN+U+rVV10 single point with density of states (62 atoms, 48 k-points, 256-point k-mesh for the density of states, spin-polarised): 53 min on 16 vCPUs (Intel Xeon)."]}}